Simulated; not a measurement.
{"formula": "Cu2MoS4", "space_group": "P-42m", "property": "second-order optical susceptibility", "method": {"name": "r²SCAN perturbation theory to third order, for the electrons at low frequency with the ions held, on the structure from r²SCAN+rVV10", "program": "The DFT code, with our own scripts for the figures over directions", "known_error": "In our tests on CdTe, ZnGeP₂, GaAs and ZnO, whose gaps in r²SCAN are under 1.5 eV, the largest entries were 1.2, 1.2, 1.35 and 3.2 times those measured with infrared light (ZnO's by Zu et al., arXiv:2304.14532), and a smaller entry was far rougher."}, "notes": ["The response has local fields but no excitons, and keeps r²SCAN's own gap, which is about 1.3 eV on its k-mesh, though a mesh can miss the band edges.", "d is half of χ⁽²⁾, in Voigt's notation with x, y and z along a, b and c. Symmetry, and Kleinman's at low frequency, gives the entries that aren't listed, and all change sign in the inverted crystal.", "A powder's d is Kurtz and Perry's root mean square over orientations, which ignores phase matching. The largest d is a size, without its sign.", "Copper's filled 3d levels lie too high in r²SCAN, which often makes the gap far too narrow, so the electrons' response may be several times too large.", "A direction in square brackets is a lattice vector's.", "The remaining notes are on the crystal's structure and ground state.", "r²SCAN+rVV10 puts Cu's and Ag's filled d levels too high, so such a compound's gap is typically 0.6 to 1.1 eV too narrow, and can close."], "values": {"powder_d_pm_per_V": 9.39, "largest_d_with_pump_and_harmonic_polarised_alike_pm_per_V": 12.8, "light_polarised_for_that_d": "along [111]", "d_pm_per_V": {"d14": 11.1}, "refractive_indices_for_light_polarised": {"across c": 2.687, "along c": 2.17}, "miller_ratio_pm_per_V": 0.06}, "structure": {"cell": {"a": 5.36, "c": 5.166}, "sites": [["Cu", "2e", 0.5, 0, 0], ["Mo", "1a", 0, 0, 0], ["S", "4n", 0.2404, 0.2404, 0.2494]], "relaxed_in": "r²SCAN+rVV10", "starting_structure": "a calculated one from the Alexandria database"}, "ground_state": {"method": "r²SCAN+rVV10", "program": "dft", "energy_above_hull_meV_per_atom": 75, "magnetic_order": "none"}, "notes_on_the_results": {"notes": ["Miller's ratio is the powder's d over the cube of the mean linear susceptibility. The run bounds its own numerical error at 0.04 pm/V in an entry of d.", "The remaining notes are on the crystal's structure and ground state.", "Another structure of this formula, one built by analogy with a form of Cu₂WS₄, in space group I-42m, lies 7 meV per atom below the crystal."]}, "run_times": {"this_property": ["r²SCAN DFPT Raman tensors and χ⁽²⁾ with their ground state (7 atoms, 5×5×5 k-mesh, further k-points of its own for the field's response): 50 s on 16 vCPUs (Intel Xeon)."]}}